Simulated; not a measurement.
{"formula": "NbCo2Ir", "space_group": "Cmcm", "property": "Bader charges", "method": {"name": "r²SCAN, with Bader's analysis of the density", "program": "our DFT code", "known_error": "In our tests on over 100 crystals, our DFT code's and VASP's mean charges of an element differed by 0.01 e in the median, and by about 0.3 e at most, in perchlorates, where our DFT code's match a calculation with all the electrons."}, "notes": ["A Bader charge is not an oxidation state: in a salt it's usually smaller, and in an alloy it also counts how the atoms share the space.", "Our own script averages the atoms' charges, and gives any maximum of the density on a bond between two like atoms of a non-metal or metalloid to those atoms.", "Electrons between the atoms, as in an electride, count as an atom's unless the density has a maximum there.", "The values leave out spin–orbit coupling.", "The remaining notes are on the crystal's structure and ground state.", "r²SCAN puts the magnetic metals Cr, Fe and Co too low in energy beside many of their compounds, so one that has been made can seem unstable, most of all where that element is among its competing phases.", "r²SCAN can give a metal moments that are too large, or that the real one lacks, and can choose the wrong order."], "values": {"mean_charges_e": {"Nb": 1.38, "Co": -0.11, "Ir": -1.16}, "mean_basin_volumes_Å3": {"Nb": 12.0, "Co": 11.4, "Ir": 18.1}}, "structure": {"cell": {"a": 5.397, "b": 9.097, "c": 4.303}, "sites": [["Nb", "4c", 0, 0.1633, 0.25], ["Co", "8g", 0.241, 0.4184, 0.25], ["Ir", "4c", 0, 0.6585, 0.25]], "relaxed_in": "r²SCAN", "starting_structure": "a calculated one from the Open Quantum Materials Database"}, "ground_state": {"method": "r²SCAN", "program": "our DFT code", "energy_above_hull_meV_per_atom": 13, "magnetic_order": "antiferromagnetic"}, "run_times": {"this_property": ["Our DFT code, r²SCAN single point with Bader charges (16 atoms, 432 k-points, spin-polarised): 57 s on 16 vCPUs (AMD EPYC)."]}}